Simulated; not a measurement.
{"formula": "Bi2Se3", "space_group": "R-3m", "property": "a dopant's or impurity's charge states, levels and formation energy", "of": {"defect": "interstitial Fe"}, "series": ["Guests between the atoms in Bi2Se3 (R-3m)", "Fe between the atoms in different crystals"], "results": {"r²SCAN+rVV10": {"method": {"name": "r²SCAN+rVV10 supercell at one k-point, searched from several starting structures in PBEsol, corrected for its size, and set against HSE06's band edges, with the energies of the states that are stable or nearly so from a larger supercell of 95 atoms at four k-points", "program": "VASP 6.6.1 for the supercells and the alignment of the band edges, and our DFT code for the host's permittivities, gap in HSE06 and competing phases, with our own scripts for the search, the relaxations and the size correction", "known_error": "As it's run here, against 10 measured levels of interstitials (all in Si or Ge), this method was 0.08 eV off on average, or 7% of the gap (18% at worst), where guessing mid-gap is 27% off. Any that it didn't find in the gap (2) count as at its edge. That passed our mark. For impurities of all sorts it missed our pass mark in Ge, since it lacked over a fifth of the levels and it often mistook the change from one guest to another: 29 levels were 24% of the gap off on average, and mostly too high. The tests of the method as it's run here weren't blind: the calculation, and our rules for which values count, were refined after results on those cases had been seen, though nothing was fitted to them. Formation energies were checked only for 8 interstitial 3d metals in Si, and were 0.43 eV (16%) from measured ones on average, and mostly too low.", "formation_energies": "They are VASP's, all lowered by 0.04 eV, which is our DFT code's difference from it on single points at a charge of +3, each with its own elements. That is because VASP's PAW files here are lighter."}, "values": {"host_band_gap_in_HSE06_eV": 0.81, "stable_charges": [3, 2, 1], "further_charges_may_be_stable": true, "transition_levels": [{"charges": "+3/+2", "above_valence_band_eV": 0.42, "below_conduction_band_eV": 0.39}, {"charges": "+2/+1", "above_valence_band_eV": null, "below_conduction_band_eV": null}], "formation_energy_with_fermi_level_at_valence_band_top_eV": {"+3": -0.8, "+2": -0.38, "+1": null}, "formation_energy_with_fermi_level_in_mid_gap_eV": 0.42, "growth_for_these_energies": {"favours_the_defect": "most", "chemical_potentials_from_elements_at_0_K_eV": {"Fe": -0.05}, "in_equilibrium_with": ["elemental Bi", "solid FeSe from the Materials Project"]}, "unpaired_electrons": {"+3": 5, "+2": 4}, "capture_of_a_carrier": {"charge_before": 2, "captures": "hole", "zero_phonon_line_eV": 0.42, "relaxation_energy_eV": 0.45, "mean_phonon_energy_meV": null, "huang_rhys_factor": null, "classical_barrier_to_nonradiative_capture_eV": null, "emission_peak_if_radiative_eV": null, "emission_width_at_300_K_eV": null}}, "bader_charges": {"method": "Bader's partition of r²SCAN+rVV10's density in our DFT code, on VASP's structures and spins, in units of e. They are usually much smaller than formal charges.", "by_the_cell's_charge": {"+3": {"guest": 1.06, "nearest_neighbours": [{"element": "Se", "count": 4, "mean_charge": -0.71, "in_the_perfect_crystal": -0.66}]}, "+2": {"guest": 1.01, "nearest_neighbours": [{"element": "Se", "count": 6, "mean_charge": -0.72, "in_the_perfect_crystal": -0.66}]}}}, "second_code": {"method": "Our DFT code repeated the stable states in r²SCAN+rVV10 as single points on VASP's structures and spins, with its own PAW files and its own energies of the elements. It then searched each for a lower electronic state, with the spin free and the atoms held. The structures, the band edges, any change in a larger supercell and any hydrogen-like estimate are taken from the first calculation, so those aren't checked.", "levels_above_valence_band": {"(+3/+2)": {"VASP_eV": 0.42, "dft_eV": 0.42, "difference_as_percent_of_the_gap": 0.2}}, "formation_energy_from_the_elements_in_mid_gap": {"VASP_eV": 0.4, "dft_eV": 0.36, "difference_as_percent": -9.5}, "search_by_charge": {"+3": "It found no state more than 0.05 eV lower.", "+2": "It found no state more than 0.05 eV lower."}}}, "HSE06": {"method": {"name": "HSE06 supercell at one k-point, with the atoms relaxed from where r²SCAN+rVV10 left them after a search in PBEsol, and corrected for its size, with r²SCAN+rVV10's changes of energy in a larger supercell of 95 atoms at four k-points", "program": "Our DFT code, after the semilocal runs in VASP 6.6.1, with our own scripts for the search, the relaxations and the size correction", "known_error": "As it's run here, against 9 measured levels of interstitials (all in Si or Ge), this method was 0.13 eV off on average, or 12% of the gap (28% at worst), where guessing mid-gap is 26% off. Any that it didn't find in the gap (2) count as at its edge. That missed our pass mark, since it lacked over a fifth of the levels. It gave no value for 1 more. For impurities of all sorts it missed our pass mark in Ge, since it lacked over a fifth of the levels and it often mistook the change from one guest to another: 30 levels were 24% of the gap off on average, and mostly too high. The tests of the method as it's run here weren't blind: the calculation, and our rules for which values count, were refined after results on those cases had been seen, though nothing was fitted to them."}, "values": {"host_band_gap_eV": 0.84, "stable_charges": null, "transition_levels": [{"charges": "+3/+2", "above_valence_band_eV": 0.08, "below_conduction_band_eV": 0.76}, {"charges": "+2/+1", "above_valence_band_eV": null, "below_conduction_band_eV": null}, {"charges": "+1/0", "above_valence_band_eV": null, "below_conduction_band_eV": null}]}}, "DD-RSH-CAM": {"method": {"name": "DD-RSH-CAM supercell at one k-point, with the atoms relaxed from where r²SCAN+rVV10 left them after a search in PBEsol, and also from where the other hybrid did, and corrected for its size, with r²SCAN+rVV10's changes of energy in a larger supercell of 95 atoms at four k-points", "program": "Our DFT code, after the semilocal runs in VASP 6.6.1, with our own scripts for the search, the relaxations and the size correction", "known_error": "As it's run here, against 9 measured levels of interstitials (all in Si or Ge), this method was 0.23 eV off on average, or 20% of the gap (54% at worst), and mostly too high, where guessing mid-gap is 26% off. Any that it didn't find in the gap (2) count as at its edge. That missed our pass mark, since it lacked over a fifth of the levels. It gave no value for 1 more. For impurities of all sorts it missed our pass mark in Ge, since it lacked over a fifth of the levels and it often mistook the change from one guest to another: 30 levels were 23% of the gap off on average, and mostly too high. The tests of the method as it's run here weren't blind: the calculation, and our rules for which values count, were refined after results on those cases had been seen, though nothing was fitted to them."}, "values": {"host_band_gap_eV": 0.75, "stable_charges": null, "transition_levels": [{"charges": "+2/+1", "above_valence_band_eV": null, "below_conduction_band_eV": null}, {"charges": "+1/0", "above_valence_band_eV": null, "below_conduction_band_eV": null}]}}}, "agreement": "This defect has no settled list of stable charges in HSE06 or DD-RSH-CAM, so the functionals aren't compared on those, or on whether it has donor or acceptor levels. The one level that can be compared is (+3/+2): r²SCAN+rVV10 and HSE06 put it 52% and 10% of the way up their gaps, and differ by 42% of the gap. Levels that aren't settled in r²SCAN+rVV10, HSE06 and DD-RSH-CAM are left out of this comparison, and may differ more. These results aren't independent: the hybrids start from r²SCAN+rVV10's structures and spins, or from each other's, and try no other charge, and r²SCAN+rVV10 takes HSE06's band edges.", "formation_energy_from_the_elements_in_mid_gap": {"about": "The guest comes from its element at 0 K, and any atom that it replaces returns to its own, so no compound limits their chemical potentials. The Fermi level is in the middle of HSE06's gap, and each method has its own lowest charge there. The elements have r²SCAN's structures and magnetic orders in each method, but for weak moments and moves worth under 0.05 eV, and any change that r²SCAN found in a larger supercell is added in each. Unless it's noted otherwise, the r²SCAN and rev-vdW-DF2 values are VASP's, shifted by our DFT code's difference from it on single points in r²SCAN. The HSE06 value comes from the same code and supercells as its levels, with no dispersion forces. The rev-vdW-DF2 value comes from single points in VASP on r²SCAN's structures and spins, at each charge within 0.5 eV of the lowest in r²SCAN. HSE06's and rev-vdW-DF2's formation energies haven't been checked against measurements.", "r²SCAN+rVV10": {"program": "VASP, shifted towards our DFT code", "charge": 3, "energy_eV": 0.36}, "HSE06": {"no_value": "It isn't settled in this method."}, "rev-vdW-DF2": {"program": "VASP, shifted towards our DFT code", "charge": 3, "energy_eV": 0.65}, "agreement": {"on_the_sign": "they agree", "spread_eV": 0.29, "spread_as_percent_of_the_mean_size": 57}}, "explaining_quantities": {"about": "These are for the first supercell, and the charges that came out stable, except those whose energy is only an estimate. Each functional relaxes from the last one's structure, and stops once it's predicted to gain under 8 meV more (16 in r²SCAN, after its first step), so distances may be a few hundredths of an Å off its own minimum, or still the last one's. One k-point can split bonds that should be equal, by as much as 6% for a soft centre in a narrow gap, and so a splitting of that size doesn't show a real distortion. A guest's move off its site may be false too. Orbitals are Kohn–Sham ones at the supercell's one k-point, which misses the band edges, and count from that functional's own valence-band top with no correction for the cell's charge, so they aren't transition levels. The nearest atoms needn't all be bonded.", "host_band_edges_on_r²SCAN+rVV10's_structure_with_the_mean_potentials_aligned": {"r²SCAN+rVV10": {"valence_band_top_eV": 0.0, "conduction_band_bottom_eV": 0.59}, "HSE06": {"valence_band_top_eV": -0.17, "conduction_band_bottom_eV": 0.64}}, "host_static_permittivity_in_r²SCAN_principal_values": [14.5, 81.7, 81.7], "r²SCAN+rVV10": {"moments_and_shares": "within VASP's atomic spheres", "by_charge": {"+3": {"nearest_atoms_Å": {"Se": [2.33, 2.38, 2.39, 2.4]}, "largest_move_of_a_host_atom_Å": 0.3, "the_cell's_moment_μB": 5, "moment_on_the_guest_μB": 3.57, "highest_filled_orbital": {"eV": -0.3, "percent_on_the_guest": 2}, "lowest_empty_orbital": {"eV": 0.58, "percent_on_the_guest": 73}}, "+2": {"nearest_atoms_Å": {"Se": [2.63, 2.64, 2.64, 2.65, 2.66, 2.66], "Bi": [3.28, 3.28]}, "largest_move_of_a_host_atom_Å": 0.33, "the_cell's_moment_μB": 4, "moment_on_the_guest_μB": 3.4, "highest_filled_orbital": {"eV": 0.07, "percent_on_the_guest": 83}, "lowest_empty_orbital": {"eV": 0.96, "percent_on_the_guest": 56}}}}, "HSE06": {"moments_and_shares": "Hirshfeld's and Voronoi's, in our DFT code", "by_charge": {"+3": {"is_settled": false, "nearest_atoms_Å": {"Se": [2.34, 2.38, 2.4, 2.4]}, "largest_move_of_a_host_atom_Å": 0.3, "the_cell's_moment_μB": 5, "moment_on_the_guest_μB": 3.79, "highest_filled_orbital": {"eV": -0.3, "percent_on_the_guest": 1}, "lowest_empty_orbital": {"eV": 1.2, "percent_on_the_guest": 32}}, "+2": {"is_settled": false, "nearest_atoms_Å": {"Se": [2.67, 2.67, 2.7, 2.7, 2.7, 2.7], "Bi": [3.27, 3.28]}, "largest_move_of_a_host_atom_Å": 0.31, "the_cell's_moment_μB": 4, "moment_on_the_guest_μB": 3.57, "highest_filled_orbital": {"eV": -0.31, "percent_on_the_guest": 1}, "lowest_empty_orbital": {"eV": 1.39, "percent_on_the_guest": 1}}}}, "DD-RSH-CAM": {"moments_and_shares": "Hirshfeld's and Voronoi's, in our DFT code", "by_charge": {"+2": {"is_settled": false, "nearest_atoms_Å": {"Se": [2.7, 2.7, 2.72, 2.73, 2.73, 2.73], "Bi": [3.26, 3.26]}, "largest_move_of_a_host_atom_Å": 0.3, "the_cell's_moment_μB": 4, "moment_on_the_guest_μB": 3.75, "highest_filled_orbital": {"eV": -0.34, "percent_on_the_guest": 0}, "lowest_empty_orbital": {"eV": 1.31, "percent_on_the_guest": 1}}}}}, "structure": {"host": {"relaxed_in": "r²SCAN+rVV10", "relaxed_by": "our DFT code", "cell": {"a": 4.145, "c": 29.28}, "sites": [["Bi", "6c", 0, 0, 0.3994], ["Se", "3a", 0, 0, 0], ["Se", "6c", 0, 0, 0.2143]], "starting_structure": "a measured one from the Crystallography Open Database"}, "defect_in_r²SCAN+rVV10": {"supercell_vectors_Å": [[-10.362, 3.589, 0.0], [-4.145, -4.786, -9.76], [-6.217, -5.982, 9.76]], "the_16_nearest_atoms_from_the_guest_by_charge_Å": {"+3": [["Se", 0.01, -0.01, 2.33], ["Se", 1.94, 1.14, -0.77], ["Se", -0.01, -2.26, -0.77], ["Se", -1.96, 1.15, -0.76], ["Bi", 2.1, -1.24, -2.48], ["Bi", -0.04, 2.48, -2.45], ["Bi", -2.16, -1.23, -2.48], ["Se", -0.01, 0.02, -4.3], ["Bi", 2.25, -1.26, 3.65], ["Bi", -2.23, -1.25, 3.67], ["Bi", -0.01, 2.56, 3.67], ["Se", 2.09, -3.58, 2.0], ["Se", -2.07, 3.59, 2.0], ["Se", 4.13, -0.04, 2.03], ["Se", -2.1, -3.58, 2.0], ["Se", 2.04, 3.61, 2.02]], "+2": [["Se", -1.92, -1.08, -1.45], ["Se", 1.92, 1.09, 1.44], ["Se", -1.92, 1.1, 1.45], ["Se", 1.92, -1.1, -1.45], ["Se", 0.04, -2.24, 1.43], ["Se", -0.04, 2.24, -1.43], ["Bi", 0.0, 0.0, -3.28], ["Bi", 0.01, 0.0, 3.28], ["Se", -4.16, -2.39, 1.36], ["Se", 4.16, 2.39, -1.35], ["Se", 0.03, -4.81, -1.36], ["Se", -0.02, 4.81, 1.36], ["Se", -4.17, 2.44, -1.38], ["Se", 4.18, -2.44, 1.38], ["Bi", -2.11, -3.56, 2.88], ["Bi", 2.12, 3.56, -2.88]]}}}, "notes": {"on all the methods": ["Charges from +4 to −2 were calculated, in a supercell of 50 atoms whose images lie 11.0 Å apart. There, at one mean-value k-point, away from Γ, VASP relaxed 134 defect structures with PBEsol, and then, with r²SCAN+rVV10, the best at each charge that the defect held. A relaxation stops, often at its first step in the second functional, once it is predicted to gain under 4 meV more in the first or 8 meV in the second (16 after its first step), and that gain is counted. One that runs out of steps may have up to 50 meV left. The size correction (after Kumagai and Oba) uses a static permittivity of 15 to 82 by axis. Of the structures in PBEsol, 72 began from random places, at charges of +3, +2 and +1. An earlier best structure at each such charge was also relaxed further in PBEsol, towards a tolerance of 0.2 meV. Where PBEsol left other forms near the best there, the lowest few were relaxed in r²SCAN+rVV10 too. Last, seven in PBEsol began from the best structure of a nearby charge. That stage, with its finds carried to nearby charges, lowered the first supercell's own state by 0.30 eV at +3. Since the first supercell's size can decide between close structures, three more of them, at a charge of +2, were relaxed in r²SCAN+rVV10 in a larger one too. No clearly lower state came of that.", "Only its likeliest places and some random ones were calculated, so a lower one may have been missed.", "A guest that takes a host atom's site, and leaves that atom between the others, can count as this defect too, but the search often misses such forms. The values aren't compared with those of the two as separate defects, which may cost less.", "Only the nearest neighbours are listed, so longer bonds may be left out.", "Every value leaves out spin–orbit coupling, which in r²SCAN+rVV10 narrows the host's gap by 0.55 eV (91%).", "The host was relaxed with its symmetry kept. On a coarser k-mesh that both codes took, VASP's gap with the supercell's PAW files differs from our DFT code's in HSE06 by +0.001 eV (+0.1%), and in DD-RSH-CAM by +0.022 eV (+3.0%).", "DD-RSH-CAM's share of exact exchange comes from the electronic permittivity in r²SCAN, and wasn't made self-consistent. Fitted to the screening in the random-phase approximation on r²SCAN's bands, its inverse range is 1.19 Å⁻¹.", "Spin–orbit coupling closes the host's gap in r²SCAN, or nearly does, and may invert its bands, so that gap's change may understate how far the edges move.", "The search can still miss a lower structure. In 91 settled defects of a random sample, twelve further random starting structures at each charge that they held lowered the least energy at some Fermi level by over 0.1 eV in 11, in r²SCAN's first supercell. The median of those falls was 0.4 eV (17% of the gap), and the largest 1.9 eV. Counting unstable charges too, 27 of 424 states fell by over 0.1 eV. This record's search had one more round than was tested there, and how often that still misses a structure wasn't measured.", "At a charge of +3, the search's last stage replaced its earlier state, for a gain of under 0.5 eV. That earlier state could still be the lower in a larger supercell or a hybrid.", "To scale any error here, 0.1 eV is 12% of this crystal's gap in HSE06. The tests and other runs of ours that the methods' notes cite mostly used earlier builds of the programs."], "on r²SCAN+rVV10": ["Aligned by the mean electrostatic potential, HSE06's valence-band top lies 0.17 eV below r²SCAN+rVV10's, and its conduction-band bottom 0.05 eV above r²SCAN+rVV10's, whose gap is 0.59 eV with the supercell's settings. Unless it is said below, a deep level stays put while those edges move, so its depth changes by that edge's shift.", "With r²SCAN+rVV10, VASP also relaxed the states that are stable or nearly so in a larger supercell, of 95 atoms whose images lie 14.3 Å apart, and corrected them likewise. That changed their energies by +0.18 eV at +3, +0.14 eV at +2 and +0.06 eV at +1. In that cell they and the perfect crystal were last relaxed with four k-points in place of one, which by itself changed their energies by up to 0.05 eV. The results include those changes, while the structures and the relaxation that follows a capture are the first cell's. Any other charge takes the change of the nearest one that was repeated. Counting from the valence-band top, the first cell alone gave (+3/+2) at 0.46 eV; (+2/+1) not settled; (+1/0) not settled. A still larger cell might move the formation energy by up to as much again, either way.", "The level (+2/+1) isn't given: a further electron may well be held like the one before it, but this method can't show how deeply. It isn't known whether the defect can turn negative.", "At a charge of +2, with four unpaired electrons and 90% of the atoms' spin on one Fe, it has 6 Se at 2.63 to 2.66 Å. At a charge of +3, with five unpaired electrons and 81% of the atoms' spin on one Fe, it has 4 Se at 2.33 to 2.40 Å.", "From its element at 0 K, whatever else that would form, it costs 0.05 eV less.", "At a charge of +2 the defect can capture a hole from the valence-band top, which frees 0.42 eV. The atoms then rearrange, by 20.9 amu^½ Å in mass-weighted distance, and give 0.45 eV to phonons, which is more than that, so it gives off no light. Of that relaxation, 0.11 eV is the correction for the cell's size, mostly for the ions' polarisation beyond it. The motion and its forces are only those within the cell. An atom moves by 1.5 Å or more, even to the nearest copy of the final structure. Any error in HSE06's gap passes into these energies. So this capture's relaxation probably includes a step from one well to another, which one pair of parabolas doesn't describe, and no phonon energy, Huang–Rhys factor, barrier or width is given. This isn't the light of a transition within Fe's own d or f shells, which wasn't calculated. In our tests of an earlier version of this method in GaN, emission peaks were 0.15 to 0.9 eV too low, or 4 to 26% of its gap. This capture's relaxation rests on one k-point in the first supercell, and has no usable check on more. ", "Where Fe has a partly filled d or f shell, its levels are less sure, since r²SCAN misplaces such a shell.", "These further numbers aren't settled. By r²SCAN+rVV10's own states, at +4, +3, +2, +1, 0, −1 and −2, (+2/+1) lies 0.04 eV inside the conduction band, and (+1/0) lies 0.50 eV inside the conduction band.", "Whether a charge more negative than +1 is stable isn't known, since that turns on an energy that this method can't give.", "These numbers aren't settled, and are only for information. With the Fermi level at the valence-band top, the formation energy came out at 0.42 eV or less at a charge of +1, 1.23 eV or less at 0 and 5.07 eV at −2. A bound isn't a run's energy, but that of the next charge with a weakly bound carrier added.", "With the Fermi level less than 0.27 eV above the valence-band top its energy is below zero, so it would form until it had pushed the Fermi level back.", "The chemical potentials rest on energies at 0 K in r²SCAN+rVV10, by our DFT code, of the elements, the host and any competing phases, each relaxed within its symmetry and searched for lower magnetic states in small cells. Those phases were picked from lists of known and predicted crystals by earlier calculations and learned potentials' estimates, so one may have been missed. Unmeasured cells that seem to be only the host with a little of the guest weren't counted."], "on HSE06": ["Our DFT code then relaxed the perfect cell and five of the defect's structures in HSE06, on the same lattice but without dispersion forces. The perfect cell's atoms moved by up to 0.03 Å, which gained 0.04 eV, and the defect's structures were given the same moves beforehand. The valence-band top and the gap of 0.84 eV are HSE06's by our DFT code for the crystal's own cell, whose atoms were relaxed likewise, but on a k-mesh and with its symmetry kept. That widened the gap by 0.03 eV.", "At each structure's end our DFT code searched for a lower electronic state, with the net spin free. The atoms were held in that search, so it can miss a state that is lower only once they have moved. At a charge of −2 it found a state 0.93 eV lower, with a net moment of 2.0 μB, which isn't counted, since a carrier is in a band or a wide orbital there, which gains too much by exchange with itself in so small a cell.", "With r²SCAN+rVV10, VASP also relaxed the states that are stable or nearly so in a larger supercell, of 95 atoms whose images lie 14.3 Å apart, and corrected them likewise. That changed their energies by +0.18 eV at +3, +0.14 eV at +2 and +0.06 eV at +1. In that cell they and the perfect crystal were last relaxed with four k-points in place of one, which by itself changed their energies by up to 0.05 eV. HSE06 wasn't run in that cell, and its energies at those charges are given the same changes. Any other charge takes the change of the nearest one that was repeated.", "As the Fermi level rises through the gap, the defect's charge seems to go from +3 to +2, then +1, then 0. (+3/+2) lies 0.08 eV above the valence-band top and 0.76 eV below the conduction-band bottom. (+2/+1) isn't settled: at a charge of +1, a further electron may well be held like the one before it, but this method can't show by how much. (+1/0) isn't settled: at a charge of +1, a further electron may well be held like the one before it, but this method can't show by how much. It isn't known whether the defect can turn negative.", "Counting from the valence-band top, the study from r²SCAN+rVV10's energies, in HSE06's gap of 0.81 eV on r²SCAN's structure, has (+3/+2) at 0.42 eV; (+2/+1) not settled; (+1/0) not settled. Not all of that study's levels are settled.", "At a charge of +2, with four unpaired electrons and 89% of the atoms' spin on one Fe, it has 6 Se at 2.67 to 2.70 Å. At a charge of +3, with five unpaired electrons and 76% of the atoms' spin on one Fe, it has 4 Se at 2.34 to 2.40 Å.", "The defect's own relaxation in HSE06 gained 0.02 eV at +3, 0.03 eV at +2, 0.04 eV at +1, 0.05 eV at 0 and 0.19 eV at −2.", "Where Fe has a partly filled d or f shell, its levels are less sure, since its starting structures and spins come from semilocal functionals, and a hybrid too can misplace such a shell. That near the valence-band top, and at so high a charge, (+3/+2) may not lie in the gap at all, given the error of the correction for the cell's size.", "These further numbers aren't settled. By HSE06's own states, at +3, +2, +1, 0 and −2, (+2/+1) lies 0.41 eV inside the conduction band, and (+1/0) lies 0.80 eV inside the conduction band."], "on DD-RSH-CAM": ["Our DFT code then relaxed the perfect cell and six of the defect's structures in DD-RSH-CAM, on the same lattice but without dispersion forces. The perfect cell's atoms moved by up to 0.01 Å, which gained 0.01 eV, and the defect's structures were given the same moves beforehand. The valence-band top and the gap of 0.75 eV are DD-RSH-CAM's by our DFT code for the crystal's own cell, whose atoms were relaxed likewise, but on a k-mesh and with its symmetry kept. That widened the gap by 0.02 eV. DD-RSH-CAM's share of exact exchange falls from 100% at short range to 6% at long range, which is the inverse of the crystal's electronic permittivity, and is half way between at 0.4 Å.", "At each structure's end our DFT code searched for a lower electronic state, with the net spin free. The atoms were held in that search, so it can miss a state that is lower only once they have moved. For the states that count it found none more than 0.03 eV lower.", "At a charge of +1 the defect was also relaxed from the structure and spin that it has in HSE06, which gave no clearly lower state that it holds tightly.", "With r²SCAN+rVV10, VASP also relaxed the states that are stable or nearly so in a larger supercell, of 95 atoms whose images lie 14.3 Å apart, and corrected them likewise. That changed their energies by +0.18 eV at +3, +0.14 eV at +2 and +0.06 eV at +1. In that cell they and the perfect crystal were last relaxed with four k-points in place of one, which by itself changed their energies by up to 0.05 eV. DD-RSH-CAM wasn't run in that cell, and its energies at those charges are given the same changes. Any other charge takes the change of the nearest one that was repeated.", "As the Fermi level rises through the gap, the defect's charge seems to go from +2 to +1, then 0. (+2/+1) isn't settled: at a charge of +1, a further electron may well be held like the one before it, but this method can't show by how much. (+1/0) isn't settled: at a charge of +1, a further electron may well be held like the one before it, but this method can't show by how much. It isn't known whether the defect can turn negative.", "Counting from the valence-band top, the study from r²SCAN+rVV10's energies, in HSE06's gap of 0.8 eV, has (+3/+2) at 0.42 eV; (+2/+1) not settled; (+1/0) not settled. That puts (+3/+2) 0.39 eV below HSE06's conduction-band bottom. Not all of that study's levels are settled.", "At a charge of +2, with four unpaired electrons and 94% of the atoms' spin on one Fe, it has 6 Se at 2.70 to 2.73 Å and 2 Bi at 3.26 Å.", "In DD-RSH-CAM some of the charge is in a band at a charge of +1, 0 and −2, so those are left out.", "The defect's own relaxation in DD-RSH-CAM gained 0.04 eV at +3 and 0.08 eV at +2.", "Where Fe has a partly filled d or f shell, its levels are less sure, since its starting structures and spins come from semilocal functionals, and a hybrid too can misplace such a shell.", "These further numbers aren't settled. States at a charge of +1 and 0 aren't counted, since some of the charge is in a band. If they are counted, then by DD-RSH-CAM's own states, at +3, +2, +1, 0 and −2, (+2/+1) lies 0.33 eV inside the conduction band, and (+1/0) lies 0.83 eV inside the conduction band. The energy of so spread an electron depends on the cell. At its one k-point, the perfect crystal's lowest empty level lies 0.55 eV above the conduction-band bottom, and the electron gains up to 0.11 eV by exchange with itself."]}, "run_times": ["HSE06 single point, with a search for lower states, in our DFT code (50 atoms): 582 s on 8 vCPUs (Intel Xeon).", "HSE06 relaxation, with a search for lower states, in our DFT code, 6 runs (50 to 51 atoms): 364 to 2,521 s each on 8 vCPUs (AMD EPYC, Intel Xeon).", "HSE06 band edges of the host in our DFT code, 2 runs (5 atoms): 9 to 12 s each on 16 vCPUs (AMD EPYC).", "HSE06 relaxation of the host's own cell in our DFT code (5 atoms): 45 s on 8 vCPUs (Intel Xeon).", "DD-RSH-CAM single point, with a search for lower states, in our DFT code (50 atoms): 418 s on 8 vCPUs (AMD EPYC).", "DD-RSH-CAM relaxation, with a search for lower states, in our DFT code, 7 runs (50 to 51 atoms): 324 to 17,558 s each on 8 vCPUs (AMD EPYC, Intel Xeon).", "DD-RSH-CAM band edges of the host in our DFT code, 2 runs (5 atoms): 12 to 19 s each on 16 vCPUs (AMD EPYC).", "DD-RSH-CAM relaxation of the host's own cell in our DFT code (5 atoms): 32 s on 8 vCPUs (AMD EPYC).", "HSE06 single point of a reference in our DFT code (1 atoms): 43 s on 8 vCPUs (AMD EPYC).", "r²SCAN+rVV10 single point, with a search for lower states, in our DFT code, 3 runs (50 to 51 atoms): 151 to 305 s each on 8 vCPUs (AMD EPYC, Intel Xeon).", "r²SCAN+rVV10 single point of a reference in our DFT code (1 atoms): 4 s on 8 vCPUs (AMD EPYC)."]}